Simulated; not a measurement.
{"formula": "Y6MgTe8", "space_group": "Fm-3m", "property": "electric field gradients and quadrupole couplings", "method": {"name": "r²SCAN+rVV10", "program": "dft", "known_error": "In our tests on 74 crystals, 83 quadrupole couplings of various elements lay typically 10% from the measured ones, and within 25% four times in five, though small ones can be far off."}, "notes": ["The gradients are for atoms at rest. Vzz is the tensor's principal value of largest size. A site's number counts its element's sites in the structure's order.", "Spin–orbit coupling is left out, which can move the gradients at and beside Te. In our tests it moved some heavy elements' by next to nothing, and Bi's in Bi₂Se₃ by over half."], "caution": "Some of these results are doubtful; see the notes after them.", "values": {"sites": {"Y": {"Vzz_1e21_V_per_m2": 0.45, "asymmetry": 0.32}, "Mg": {"Vzz_1e21_V_per_m2": 0.0}, "Te1": {"Vzz_1e21_V_per_m2": 0.0}, "Te2": {"Vzz_1e21_V_per_m2": -2.21, "asymmetry": 0.0, "Vzz_axis": "along ⟨100⟩ (towards a neighbouring Mg)"}}}, "structure": {"cell": {"a": 12.23}, "sites": [["Y", "24d", 0, 0.25, 0.25], ["Mg", "4a", 0, 0, 0], ["Te", "8c", 0.25, 0.25, 0.25], ["Te", "24e", 0.2465, 0, 0]], "relaxed_in": "r²SCAN+rVV10", "starting_structure": "a calculated one from the Alexandria database"}, "ground_state": {"method": "r²SCAN+rVV10", "program": "dft", "energy_above_hull_meV_per_atom": 35, "magnetic_order": "none"}, "notes_on_the_results": {"notes": ["By Löwdin's projections, Te2's p orbital along the axis of Vzz holds 1.66 electrons, and the two across it 1.55 each on average. These counts move charge from anions to cations, so they compare only between sites with like neighbours, and to about 0.03 electron. In our tests an imbalance of under 0.2 electron followed the gradient poorly.", "At Y, a coarser mesh of k-points may change the gradient by up to a quarter, or by 0.04 × 10²¹ V/m² where it is small."]}, "run_times": {"this_property": ["r²SCAN+rVV10 single point with electric field gradients (15 atoms, 432 k-points): 8 s on 16 vCPUs (Intel Xeon).", "r²SCAN+rVV10 single point with electric field gradients (15 atoms, 6×6×6 k-mesh): 27 s on 4 vCPUs (Intel Xeon).", "r²SCAN+rVV10 single point (15 atoms, 6×6×6 k-mesh): 38 s on 4 vCPUs (Intel Xeon).", "Together these used 6.5 vCPU-minutes."]}}